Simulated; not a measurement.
{"formula": "Y5Pd2Ag", "space_group": "I4/mcm", "property": "magnetic ground state among collinear orders", "method": {"name": "r²SCAN", "program": "dft", "known_error": "On metals with no moment on V to Ni or in an f shell in our tests, it told rightly whether a magnet has a net moment or is an antiferromagnet in 4 of 7, gave moments to 7 of 18 that have no magnetic order, and made weak magnets' moments several times too large. Its competing phases and elements may have used any of our builds. Put on one zero, their energies agreed within 0.13 meV per atom in nine of ten, but about one magnetic run in fifty ended in another state."}, "notes": ["The moments are spins alone, and a site's is that within a sphere whose radius is about 0.4 of its atom's shortest bond.", "A label such as Y1 counts that element's sites, in the structure's order.", "The polarisation is averaged over about 0.1 eV."], "caution": "Some of these results are doubtful; see the notes after them.", "structure": {"cell": {"a": 7.814, "c": 13.311}, "sites": [["Y", "4c", 0, 0, 0], ["Y", "16l", 0.1607, 0.6607, 0.1417], ["Pd", "8h", 0.3665, 0.8665, 0], ["Ag", "4a", 0, 0, 0.25]], "relaxed_in": "r²SCAN", "starting_structure": "a calculated one from the Alexandria database"}, "values": {"magnetic_order": "ferromagnetic", "kind_of_order_is_decided_in_this_method": true, "net_moment_μB_per_formula_unit": 0.62, "magnetisation_T": 0.036, "site_moments_μB": {"Y1": 0.09, "Y2": 0.04}, "spin_polarisation_at_fermi_level_percent": 3, "list_of_orders": [{"order": "parallel spins", "energy_meV_per_magnetic_atom": 0}, {"order": "no moments", "energy_meV_per_magnetic_atom": 13.6}]}, "ground_state": {"method": "r²SCAN", "program": "dft", "energy_above_hull_meV_per_atom": 20}, "notes_on_the_results": {"notes": ["By their coarse meshes of k-points, the list's energies can be several meV off.", "DFT often gives a metal weak moments that the real one lacks, so this one's may not be real.", "This is the lowest state found from eight collinear starts. The list's distances and energies, per magnetic atom, are from rougher runs with fewer k-points, on the structure relaxed from parallel spins. With the two compared states relaxed and with the full k-points, the best other state lies 16.1 meV per magnetic atom higher. Most of the moment lies outside the spheres of the atoms that count as magnetic, so these energies aren't couplings between those atoms' spins. The atoms that count as magnetic here are 1/5 of the Y."]}}